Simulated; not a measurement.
{"formula": "Rb2MnNp2Te6", "space_group": "C2/m", "property": "electric field gradients and quadrupole couplings", "method": {"name": "r²SCAN+rVV10", "program": "dft", "known_error": "In our tests on 74 crystals, none a known magnet or with a U, 83 quadrupole couplings lay typically 10% from the measured ones, but small ones can be far off, and in four salts with nearly degenerate d orbitals Fe's Mössbauer splittings were mostly 1.6 to 3 times too large."}, "notes": ["Spin–orbit coupling is left out, which can move the gradients at and beside Np and Te. In our tests it moved some heavy elements' by next to nothing, and Bi's in Bi₂Se₃ by over half.", "The gradients are those of the magnetic state, whose order, uneven filling of the orbitals or slight distortion can give a site a gradient or an asymmetry that the structure's symmetry forbids.", "The remaining notes are on the crystal's structure and ground state.", "A partly filled 5f shell has several states in r²SCAN, and a calculation can end in one that is up to 0.1 eV per atom above the lowest, with another gap and another ranking of the magnetic orders. In our tests, r²SCAN's volumes for metals with moments on uranium, plutonium or americium ran from 6% too small to 15% too large.", "The ground state's moments on neptunium are the spins alone, without the orbital moments that spin–orbit coupling brings. The real moments on neptunium, and their order, may be quite different, and in many such metals they vanish.", "DFT can miss strong correlation in the 5f bands of neptunium, so the real states at the Fermi level may be quite different.", "The ground state's two gaps alone don't show whether spin–orbit coupling has inverted the bands.", "r²SCAN+rVV10 can give a metal moments that are too large, or that the real one lacks, and can choose the wrong order."], "caution": "Some of these results are doubtful; see the notes after them.", "structure": {"cell": {"a": 7.54, "b": 12.972, "c": 9.029, "beta": 106.84}, "sites": [["Rb", "4g", 0, 0.1716, 0], ["Mn", "2c", 0, 0, 0.5], ["Np", "4h", 0, 0.3318, 0.5], ["Te", "4i", 0.2484, 0, 0.3075], ["Te", "8j", 0.2293, 0.1569, 0.6973]], "relaxed_in": "r²SCAN+rVV10", "starting_structure": "a calculated one from the Alexandria database"}, "values": {"sites": null}, "ground_state": {"method": "r²SCAN+rVV10", "program": "dft", "energy_above_hull_meV_per_atom": 117, "magnetic_order": "ferromagnetic", "kind_of_order_is_decided_in_this_method": false}, "notes_on_the_results": {"notes": ["The gradients are for atoms at rest. Vzz is the tensor's principal value of largest size, in 10²¹ V/m², and η its asymmetry. C_Q is the size of eQVzz/h, for ⁵⁵Mn, which has spin 5/2 and Q = +330 mb (Stone, IAEA, INDC(NDS)-0833, 2021). A site's number counts its element's sites in the structure's order. None is given as a value, since a gradient at Mn didn't settle.", "The gradient at Mn didn't settle, since its Vzz of about −0.12 changes by 0.06 on a coarser mesh of k-points.", "Vzz at other sites: Rb −3.85, Np +6.39, Te1 +19.1, Te2 +15.3. Vzz at Np is unsure, since the f shell may be partly filled, and this calculation can't be relied on for which of its orbitals are filled.", "At another element's site that isn't called unsure, a coarser mesh of k-points may change the gradient by up to a quarter, or by 0.04 × 10²¹ V/m² where it is small.", "The remaining notes are on the crystal's structure and ground state.", "The magnetic order is undecided, since the lowest states are too close to rank with confidence."]}, "run_times": {"this_property": ["r²SCAN+rVV10 single point with electric field gradients, 2 runs (11 atoms, spin-polarised): 2.1 min (245 k-points) and 4.2 min (480 k-points) on 16 vCPUs (Intel Xeon)."]}}